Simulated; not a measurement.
{"formula": "NaIn(TeO3)2", "space_group": "Pbca", "property": "the gap and the moments in a hybrid functional", "method": {"name": "a hybrid functional, starting from the crystal as relaxed in r²SCAN", "program": "dft", "settings": {"hybrid": "r2SCAN0"}, "run_in": "r²SCAN0", "as_run": ["The DFT code calculated the crystal as relaxed in r²SCAN, with no atom moved, in r²SCAN0, which has 25% exact exchange at every range, with the rest of exchange and correlation from r²SCAN."], "in_general": "Bands and any moments are made self-consistent in the hybrid from the ground state's magnetic order, with atoms held and without spin–orbit coupling. The less a crystal screens, the more exact exchange it needs. In our tests against 125 nonmagnetic solids' measured gaps, HSE06 was mostly nearer where PBE0 gave under 5 eV, which averaged 0.5 too wide. PBE0 was nearer above. Beyond 6.5 eV both fell short. The DFT code gives the levels and the moments, and our own scripts find the band edges among them."}, "notes": ["The DFT code calculated the crystal as relaxed in r²SCAN, with no atom moved, in r²SCAN0, which has 25% exact exchange at every range, with the rest of exchange and correlation from r²SCAN."], "structure": {"cell": {"a": 8.314, "b": 13.644, "c": 10.667}, "sites": [["Na", "8c", 0.1072, 0.1423, 0.2675], ["In", "8c", 0.2055, 0.0136, 0.0031], ["Te", "8c", 0.0305, 0.0813, 0.7183], ["Te", "8c", 0.1529, 0.745, 0.0176], ["O", "8c", 0.001, 0.5134, 0.6269], ["O", "8c", 0.0989, 0.7329, 0.6837], ["O", "8c", 0.1047, 0.5325, 0.1338], ["O", "8c", 0.1594, 0.1683, 0.0463], ["O", "8c", 0.1839, 0.5555, 0.8304], ["O", "8c", 0.236, 0.1385, 0.4757]], "relaxed_in": "r²SCAN", "starting_structure": "a measured one from the Crystallography Open Database"}, "values": {"band_gap_by_r²SCAN0_in_eV": 5.34}, "notes_on_the_results": {"notes": ["Band gap (r²SCAN0): 5.34 eV, direct, at Γ. r²SCAN's own gap is 3.55 eV, and direct."]}, "run_times": {"this_calculation": ["r²SCAN0 single point with band energies (80 atoms, 4 k-points, bands at 6 k-points): 5.0 min on 32 vCPUs (AMD EPYC)."]}}